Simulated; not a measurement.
{"material": "amorphous Si₉₁Mg₉ oxide", "family": "silicate glasses and oxynitrides", "design": {"base": "Si", "second": "Mg", "second_percent": 9, "third": null, "third_percent": 0, "fourth": null, "fourth_percent": 0, "nitrogen": 0}, "nominal_atomic_percent": {"Mg": 3.09, "O": 65.64, "Si": 31.27}, "method": "One cell of this glass, which learned potentials quenched from the melt and DFT then relaxed. One cell's values scatter about the glass's. Springs kept the hot anions from pairing. So fast a quench leaves more disorder than a real glass has, and the composition may really crystallise or unmix. VASP then calculated the cells in r²SCAN+rVV10 at one k-point, without spin. A cell counts as relaxed if no force is over 0.15 eV/Å. A learned potential proposes how the ions follow a strain or a field, and directions in which it slides are pinned. That can leave one cell's modulus a fifth too high. The moduli are Voigt's averages, an upper bound. Neighbours are counted within 1.32 times the cation's usual distance to its three nearest anions, and their means are over the cations. The mean bond length averages each kind of bond's median. The formation energy is from the elements' crystals and molecules, whose runs had their own cutoff and k-meshes, with no correction. The electrons' responses are plain r²SCAN's. The spectrum is of independent electrons on a finer mesh, with the empty bands raised by HSE06's shift. Tauc's line is fitted where α is 30,000 to 200,000 per cm, and no gap is given where it ends well below the cells' lowest transitions. The index is at 633 nm, from ε∞ in a finite field, with that spectrum's dispersion.", "check_against_measurements": {"summary": "Against measurements on dense films and bulk glasses of oxides and oxynitrides, this method's mean error, and its root-mean-square error in a change, were: density 1% low and 5% (45 cases); Young's modulus 18% low and 21% (29 cases); index 1% high and 3% (34 cases); dielectric constant κ 3% low and 37% (76 cases); Tauc gap 13% low and 23% (31 cases, and 1 with no value). Over amorphous materials of all sorts, they were 1% high and 2% for 50 bond lengths, and 1% high and 13% for 53 coordination numbers. No formation energy or thermal conductivity was compared.", "properties": {"density": {"bar": "met", "least_change_taken_as_resolved": "12%"}, "Young's modulus": {"bar": "missed, with an error in a change of 21% (23% among films), against a bar of 11% and 64% for predicting no change", "least_change_taken_as_resolved": "26%"}, "refractive index": {"bar": "missed, with an error in a change of 4.1% among films, against a bar of 3.5% and 19% for predicting no change", "least_change_taken_as_resolved": "7%"}, "dielectric constant κ": {"bar": "missed, with an error in a change of 37% (45% among films), against a bar of 15% and 90% for predicting no change", "least_change_taken_as_resolved": "57%"}, "Tauc gap": {"bar": "missed, with an error in a change of 23%, against a bar of 9% and 39% for predicting no change", "least_change_taken_as_resolved": "26%"}, "mean bond length": {"bar": "missed, with an error in a change of 2.7% among films, against a bar of 2% and 22% for predicting no change", "least_change_taken_as_resolved": "4%"}, "mean coordination number": {"bar": "missed, with an error in a change of 13% (15% among films), against a bar of 10% and 69% for predicting no change", "least_change_taken_as_resolved": "17%"}}}, "atoms_in_the_cell": {"Mg": 3, "O": 65, "Si": 31}, "density_g_per_cm3": 2.171, "youngs_modulus_gpa": 52.573, "mean_coordination": 3.941, "mean_bond_length_angstrom": 1.643, "formation_energy_ev_per_atom": -2.958, "bulk_modulus_gpa": 31.191, "shear_modulus_gpa": 21.562, "failures": [], "structure_from_the_learned_potential": {"cubic_cell_side_angstrom": 11.504, "positions_angstrom": {"Mg": [[6.957, 2.462, 7.585], [0.037, 5.542, 10.982], [3.223, 0.608, 8.464]], "O": [[4.558, 2.676, 0.175], [4.669, 3.077, 3.308], [3.895, 5.249, 6.946], [9.075, 8.543, 10.495], [7.602, 4.512, 10.246], [11.048, 3.066, 2.068], [1.034, 4.909, 0.893], [1.946, 10.219, 4.175], [6.976, 10.027, 9.767], [10.544, 0.719, 8.601], [11.185, 2.668, 6.054], [3.996, 8.759, 3.727], [9.164, 11.251, 10.477], [2.127, 3.449, 2.78], [1.504, 2.287, 0.512], [8.247, 6.523, 4.492], [6.095, 7.358, 3.284], [8.401, 3.108, 1.076], [6.071, 5.81, 8.409], [6.105, 3.807, 6.626], [1.457, 5.674, 5.95], [5.384, 0.965, 1.99], [5.072, 0.09, 8.452], [9.037, 2.002, 4.53], [10.874, 6.38, 4.474], [5.947, 6.365, 5.81], [7.87, 9.917, 0.793], [1.431, 1.183, 7.351], [3.065, 2.149, 9.448], [2.708, 9.373, 10.873], [5.391, 5.722, 11.05], [0.935, 11.257, 0.029], [3.162, 4.538, 10.646], [1.853, 0.507, 2.354], [1.51, 10.92, 9.033], [10.842, 6.664, 9.71], [8.64, 9.388, 3.297], [0.395, 7.95, 6.407], [1.344, 1.171, 4.773], [0.034, 10.522, 6.857], [8.791, 2.453, 7.146], [6.173, 9.958, 2.773], [1.63, 7.6, 4.129], [2.348, 3.261, 6.057], [9.722, 9.089, 5.622], [5.953, 0.558, 10.947], [9.418, 4.408, 5.41], [8.069, 0.328, 2.683], [3.441, 0.365, 0.303], [3.965, 5.12, 1.734], [3.85, 0.662, 4.127], [6.395, 1.429, 4.393], [9.389, 4.984, 2.787], [0.121, 9.08, 10.327], [10.136, 8.772, 8.189], [2.155, 8.79, 1.862], [7.117, 8.669, 5.353], [7.562, 0.904, 8.834], [9.934, 4.562, 0.104], [3.432, 5.067, 4.357], [8.098, 11.129, 5.228], [3.013, 6.928, 0.064], [4.676, 8.541, 1.198], [5.339, 3.563, 9.429], [9.243, 2.43, 10.112]], "Si": [[3.877, 5.568, 0.176], [6.1, 4.976, 9.789], [1.183, 2.158, 6.016], [9.573, 2.856, 5.842], [3.555, 4.199, 3.003], [8.676, 3.623, 11.029], [0.385, 0.088, 7.988], [10.428, 8.17, 9.668], [2.814, 4.814, 5.838], [6.279, 11.467, 9.459], [5.068, 1.533, 3.474], [6.81, 7.183, 4.751], [9.148, 0.975, 9.418], [2.291, 0.266, 3.866], [9.497, 5.558, 4.308], [3.153, 8.429, 0.624], [5.546, 5.247, 6.926], [2.404, 8.833, 3.48], [0.696, 6.889, 5.231], [8.275, 9.908, 10.749], [7.922, 0.888, 4.208], [1.939, 0.764, 0.785], [1.314, 10.104, 10.481], [8.384, 9.564, 4.902], [1.063, 3.48, 1.548], [9.73, 3.902, 1.675], [3.937, 3.166, 10.23], [5.256, 8.63, 2.729], [4.867, 1.129, 0.485], [7.7, 10.291, 2.324], [10.817, 9.068, 6.773]]}}, "structure_relaxed_by_dft": {"cubic_cell_side_angstrom": 11.491, "positions_angstrom": {"Mg": [[6.926, 2.407, 7.535], [0.053, 5.516, 10.96], [3.207, 0.591, 8.456]], "O": [[4.543, 2.677, 0.174], [4.686, 3.079, 3.295], [3.894, 5.251, 6.956], [9.056, 8.517, 10.488], [7.575, 4.489, 10.26], [11.046, 3.044, 2.077], [1.026, 4.92, 0.924], [1.942, 10.216, 4.179], [6.949, 9.998, 9.748], [10.532, 0.728, 8.581], [11.176, 2.672, 6.055], [3.992, 8.758, 3.724], [9.147, 11.219, 10.44], [2.136, 3.442, 2.79], [1.514, 2.304, 0.503], [8.239, 6.525, 4.476], [6.083, 7.35, 3.276], [8.395, 3.09, 1.093], [6.09, 5.796, 8.393], [6.079, 3.779, 6.615], [1.458, 5.665, 5.946], [5.395, 0.964, 1.976], [5.059, 0.095, 8.422], [9.04, 2.007, 4.523], [10.863, 6.38, 4.475], [5.945, 6.342, 5.797], [7.849, 9.913, 0.788], [1.434, 1.182, 7.345], [3.042, 2.138, 9.439], [2.707, 9.376, 10.856], [5.366, 5.727, 11.026], [0.924, 11.258, 0.021], [3.133, 4.536, 10.635], [1.847, 0.517, 2.346], [1.502, 10.901, 9.018], [10.839, 6.648, 9.698], [8.632, 9.376, 3.294], [0.407, 7.947, 6.404], [1.354, 1.181, 4.773], [0.032, 10.517, 6.836], [8.775, 2.444, 7.14], [6.168, 9.96, 2.781], [1.635, 7.588, 4.122], [2.359, 3.26, 6.064], [9.702, 9.06, 5.629], [5.949, 0.567, 10.917], [9.404, 4.41, 5.411], [8.075, 0.333, 2.68], [3.437, 0.363, 0.299], [3.957, 5.123, 1.734], [3.852, 0.662, 4.104], [6.398, 1.424, 4.391], [9.399, 4.973, 2.787], [0.113, 9.066, 10.336], [10.136, 8.777, 8.192], [2.155, 8.8, 1.861], [7.097, 8.662, 5.349], [7.544, 0.891, 8.805], [9.933, 4.535, 0.102], [3.444, 5.064, 4.363], [8.103, 11.118, 5.226], [2.995, 6.931, 0.069], [4.674, 8.544, 1.195], [5.306, 3.568, 9.411], [9.218, 2.412, 10.107]], "Si": [[3.855, 5.568, 0.176], [6.086, 4.968, 9.778], [1.189, 2.163, 6.017], [9.565, 2.86, 5.84], [3.563, 4.197, 3.006], [8.659, 3.603, 11.028], [0.382, 0.09, 7.973], [10.415, 8.154, 9.668], [2.821, 4.813, 5.843], [6.264, 11.444, 9.434], [5.077, 1.531, 3.46], [6.799, 7.174, 4.742], [9.129, 0.967, 9.39], [2.289, 0.275, 3.856], [9.488, 5.558, 4.305], [3.15, 8.435, 0.622], [5.545, 5.232, 6.919], [2.399, 8.831, 3.48], [0.7, 6.883, 5.228], [8.251, 9.884, 10.729], [7.927, 0.891, 4.204], [1.934, 0.774, 0.776], [1.304, 10.094, 10.47], [8.374, 9.548, 4.9], [1.07, 3.479, 1.559], [9.729, 3.882, 1.683], [3.912, 3.164, 10.217], [5.253, 8.63, 2.727], [4.865, 1.129, 0.475], [7.695, 10.285, 2.319], [10.807, 9.059, 6.768]]}}, "run_times": ["melt and quench on the learned potential PET-MAD-S 1.6, 3 runs (99 atoms): 3,686 to 6,703 s each on 4 vCPUs (AMD EPYC, Intel Xeon).", "r²SCAN+rVV10 relaxation in VASP, 6 runs (99 atoms): 235 to 342 s each on 16 vCPUs (AMD EPYC, Intel Xeon).", "r²SCAN response to a field in VASP, 4 runs (99 atoms): 782 to 1,574 s each on 16 vCPUs (AMD EPYC, Intel Xeon).", "r²SCAN+rVV10 force constants in VASP, 4 runs (99 atoms): 446 to 875 s each on 16 vCPUs (AMD EPYC, Intel Xeon).", "r²SCAN+rVV10 elastic constants in VASP, 6 runs (99 atoms): 405 to 844 s each on 16 vCPUs (AMD EPYC, Intel Xeon).", "HSE06 levels in VASP, 4 runs (99 atoms): 158 to 330 s each on 16 vCPUs (AMD EPYC, Intel Xeon).", "r²SCAN optical spectrum in VASP, 4 runs (99 atoms): 366 to 507 s each on 16 vCPUs (AMD EPYC, Intel Xeon).", "melt and quench on the learned potential PET-MAD-S 1.6 (with VASP's single points, to correct its pressure), 3 runs (99 atoms): 7,335 to 9,471 s each on 4 vCPUs (AMD EPYC).", "r²SCAN response to a field in VASP (again, by damped steps, as the Born charges had missed their sum rule), 2 runs (99 atoms): 947 to 1,035 s each on 16 vCPUs (Intel Xeon)."]}